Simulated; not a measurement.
{"formula": "Sr3AgGa", "space_group": "Cmcm", "property": "plasma frequency and Fermi velocity", "method": {"name": "r²SCAN+rVV10", "program": "The DFT code and BoltzTraP2 26.3.1", "known_error": "In our tests on 28 metals, its plasma frequencies missed the measured ones by 13% in the median and were mostly too high, most of all in the magnets Fe and FeSn, at 1.7 and 2.6 times the measured."}, "notes": ["BoltzTraP2 interpolated the bands from 735 irreducible k-points. The sums over the Fermi surface are at 300 K, without spin–orbit coupling. The plasma frequency is Drude's, unscreened. All electrons are taken to have one mean free path λ, which isn't calculated. Correlations that make electrons heavier are left out."], "structure": {"cell": {"a": 5.536, "b": 21.966, "c": 5.532}, "sites": [["Sr", "4c", 0, 0.0779, 0.25], ["Sr", "4c", 0, 0.2491, 0.25], ["Sr", "4c", 0, 0.4197, 0.25], ["Ag", "4c", 0, 0.6629, 0.25], ["Ga", "4c", 0, 0.841, 0.25]], "relaxed_in": "r²SCAN+rVV10", "starting_structure": "a calculated one from the Alexandria database"}, "values": {"plasma_frequency_eV": 3.0, "rms_fermi_velocity_1e5_m_per_s": 3.95, "resistivity_times_mean_free_path_1e-16_ohm_m2": 24.5, "lowest_plasma_frequency_eV": 2.78, "highest_plasma_frequency_eV": 3.2, "resistivity_times_mean_free_path_along_best_axis_1e-16_ohm_m2": 21.4, "resistivity_times_mean_free_path_along_worst_axis_1e-16_ohm_m2": 30.6}, "ground_state": {"method": "r²SCAN+rVV10", "program": "dft", "energy_above_hull_meV_per_atom": 54, "magnetic_order": "none"}, "notes_on_the_results": {"notes": ["The plasma frequency is 3.20 eV along c, 3.02 along a and 2.78 along b, with a root mean square of 3.00. On their own k-mesh, these sums have 0.74 states per eV and atom at the Fermi level.", "The resistivity times λ is 21.4 × 10⁻¹⁶ Ω m² along c, 23.3 along a and 30.6 along b, with a harmonic mean of 24.5."]}, "run_times": {"this_property": ["r²SCAN+rVV10 single point with band energies, 7 runs (10 atoms, 128 k-points): from 11 s (bands at 56 k-points) to 36 s (bands at 320 k-points) on 16 vCPUs (AMD EPYC), summing to 3.0 min.", "BoltzTraP2, band interpolation and Boltzmann transport, 4 runs (10 atoms, 6 bands): from 2 s (56 irreducible k-points) to 5 s (735 irreducible k-points) on 4 vCPUs (Intel Xeon), summing to 14 s.", "Together these used 48 vCPU-minutes."]}}